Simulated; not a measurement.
{"formula": "La4Bi2S9", "space_group": "Pnma", "property": "point defect", "of": {"defect": "Zr on La's site", "site": ["La", "4c", 0.0509, 0.25, 0.2444]}, "method": {"name": "HSE06 supercell at one k-point, with the atoms held where r²SCAN+rVV10 left them after a search in PBEsol, and corrected for its size", "program": "VASP 6.6.1, with our DFT code for the band gap and the permittivities, and pydefect 0.10.1 for the correction"}, "notes": ["Charges from +1 to −1 were calculated, in a supercell of 180 atoms whose images lie 12.1 Å apart. There, at one mean-value k-point, away from Γ, VASP relaxed 14 defect structures with PBEsol, and then, with r²SCAN+rVV10, the best at each charge that the defect held. A relaxation stops, often at its first step in the second functional, once it is predicted to gain under 4 meV more in the first or 8 meV in the second, and that gain is counted. One that runs out of steps may have up to 50 meV left. The size correction (after Kumagai and Oba) uses a static permittivity of 23 to 30 by axis. Of three sites it is on the one that is lowest at a charge of +1, by 0.09 and 0.20 eV in PBEsol. Its other charges were started only there, and on another site its levels may differ. Of the four sites that La has, only three were calculated.", "Each charge's spin was chosen at a k-point that splits degenerate levels, and in PBEsol unless another came close there, so a higher one may be the true one. Only the nearest neighbours are listed, so longer bonds may be left out."], "caution": "The crystal's structure or ground state is in some doubt; see the notes after the results.", "values": {"host_band_gap_eV": 1.71, "stable_charges": [1, -1], "transition_levels": [{"charges": "+1/-1", "above_valence_band_eV": 1.48, "below_conduction_band_eV": 0.22}]}, "structure": {"cell": {"a": 28.467, "b": 4.025, "c": 12.907}, "sites": [["La", "4c", 0.0509, 0.25, 0.2444], ["La", "4c", 0.1866, 0.25, 0.1124], ["La", "4c", 0.3075, 0.25, 0.9319], ["La", "4c", 0.3206, 0.25, 0.2674], ["Bi", "4c", 0.0606, 0.25, 0.5742], ["Bi", "4c", 0.4344, 0.25, 0.4445], ["S", "4c", 0.1341, 0.25, 0.9013], ["S", "4c", 0.1453, 0.25, 0.322], ["S", "4c", 0.1574, 0.25, 0.598], ["S", "4c", 0.2558, 0.25, 0.7358], ["S", "4c", 0.2687, 0.25, 0.469], ["S", "4c", 0.3881, 0.25, 0.6286], ["S", "4c", 0.4396, 0.25, 0.2115], ["S", "4c", 0.4602, 0.25, 0.9049], ["S", "4c", 0.4987, 0.25, 0.6119]], "relaxed_in": "r²SCAN+rVV10", "starting_structure": "a calculated one from the Materials Project"}, "ground_state": {"method": "r²SCAN+rVV10", "program": "our DFT code", "energy_above_hull_meV_per_atom": 13, "magnetic_order": "none"}, "notes_on_the_results": {"notes": ["VASP then ran HSE06 on two of the defect's structures and on the perfect cell, with the atoms held. Those are the states that were stable in r²SCAN or might become so, with any other spin that lay lowest in PBEsol but that neither of the two could hold, and the hybrid hasn't tested any other charge. The valence-band top is the perfect cell's highest level, moved by r²SCAN's step from its k-point to the true top, and the gap of 1.7 eV is HSE06's by our DFT code. These values leave out spin–orbit coupling, which narrows the ground state's gap by 0.03 eV.", "As the Fermi level rises through the gap, the defect's charge goes from +1 to −1. (+1/−1) lies 1.48 eV above the valence-band top and 0.22 eV below the conduction-band bottom. It takes more than one electron at once (negative U), and there the charge 0 lies 0.20 eV higher by a hydrogen-like estimate.", "Counting from the valence-band top, the study from r²SCAN+rVV10's energies, in the same gap, has (+1/−1) at 1.56 eV.", "At a charge of +1, it has 7 S at 2.60 to 2.81 Å, where La had 8 S at 2.87 to 3.22 Å (of which 1 S is now 3.78 Å away). At a charge of −1, it has 7 S at 2.59 to 2.89 Å, where La had 8 S at 2.87 to 3.22 Å (of which 1 S is now 3.80 Å away), and lies 0.3 Å off the site.", "Where Zr has a partly filled d or f shell, its levels are less sure, since its structures and spins come from semilocal functionals, and a hybrid too can misplace such a shell. Much of the conduction-band bottom lies on La, whose 4f levels r²SCAN+rVV10 misplaces, so the defect's levels are less sure than usual. At a charge of −1 the extra electrons spread widely from each of the search's usual starting structures that settled in PBEsol, whose conduction band lies too low. So four distorted starting structures were relaxed again at a k-point where that band lies 0.39 eV higher. The lowest structure that kept those electrons localised was relaxed in r²SCAN+rVV10 at the usual k-point, and kept them there too.", "The remaining notes are on the crystal's structure and ground state.", "Spin–orbit coupling narrows the gap in r²SCAN+rVV10 little, if at all. In our tests on such compounds of Pb, Bi or Po, that gap was typically 20 to 30% narrower than HSE06's, which may itself be too wide."], "on_the_method": {"known_error": "Twenty donors' levels were 0.13 eV from measured ones on average, but the eight deeper than 0.1 eV were 0.3 off and the worst 1.2."}}, "run_times": {"this_property": ["Our DFT code, r²SCAN single point, 2 runs (60 atoms): 23 s (10 k-points) and 47 s (28 k-points) on 16 vCPUs (AMD EPYC).", "Our DFT code, r²SCAN single point with band energies, 2 runs (60 atoms, 10 k-points): 35 s (bands at 9 k-points) and 99 s (bands at 40 k-points) on 16 vCPUs (AMD EPYC).", "Our DFT code, HSE06 single point (60 atoms, 6 k-points): 12 min on 32 vCPUs (AMD EPYC).", "Our DFT code, r²SCAN single point with band energies (60 atoms, 21 k-points, bands at 4 k-points): 21 s on 16 vCPUs (AMD EPYC).", "Our DFT code, r²SCAN DFPT Γ-point phonons, permittivity and Born charges with their ground state (60 atoms, 16 k-points, further k-points of its own for the field's response): 15 min on 16 vCPUs (AMD EPYC).", "pydefect, finite-size charge corrections, 19 runs: 2 to 5 s each on 4 vCPUs, summing to 65 s.", "Its runs, timed or not, include those on the perfect crystal, and the semilocal search for the defect's structures."]}}